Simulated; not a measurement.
{"formula": "TlBr3", "space_group": "R-3", "property": "orbital make-up of the electronic states", "method": {"name": "r²SCAN+rVV10, with Löwdin's projections of the states", "program": "our DFT code", "known_error": "In our tests on 61 crystals, our DFT code and VASP agreed within 0.05 eV on a centre and 1 point on a share nine times in ten, but another choice of orbitals often changes a share by 10 to 60% of itself, and typically moves a centre by 0.1 eV, or by 0.3 for an early metal's d and 0.7 for a metal's p."}, "notes": ["Our DFT code projects the states on free atoms' orbitals, made orthogonal by Löwdin's method, and our own script averages over energy, so counts and shares are approximate.", "A shell's centre is the mean energy of the middle 80% of its filled states, over all its element's atoms, and its marks are the means around their 10% and 90% points. Its count includes its share of the bonds, so a formally empty shell has one too.", "Energies are from the valence-band top, and states are counted down to −17 eV. A shell may have gaps between its marks, so its centre is a mean and needn't be a level. Weight in a distant band can pull a mark far out, and the centre too.", "The shares of the highest filled and the lowest empty state are means over any states that are degenerate with them. Those within 0.3 eV can differ, since a flatter band nearby can outweigh that state.", "The rest of the states lies in shells that aren't named, such as most elements' outer s, or in no orbital, as between the atoms.", "These states are calculated without spin–orbit coupling, which would split Br 4p and Tl 6p.", "The remaining notes are on the crystal's structure and ground state.", "The gap of a halide in r²SCAN+rVV10 is typically 25 to 35% too narrow, by our tests.", "With spin–orbit coupling a gap in r²SCAN+rVV10 is usually too narrow, so it needn't be nearer the real one than the gap without."], "structure": {"cell": {"a": 6.856, "c": 18.874}, "sites": [["Tl", "6c", 0, 0, 0.166], ["Br", "18f", 0.0018, 0.342, 0.4153]], "relaxed_in": "r²SCAN+rVV10", "starting_structure": "a calculated one from the Alexandria database"}, "values": {"filled_shells": {"Tl 6s": {"electrons_per_atom": 1.1, "centre_eV": -5.36, "lower_mark_eV": -9.9, "upper_mark_eV": -4.9}, "Tl 6p": {"electrons_per_atom": 1.4, "centre_eV": null, "lower_mark_eV": null, "upper_mark_eV": -1.5}, "Br 4p": {"electrons_per_atom": 5.2, "centre_eV": -1.14, "lower_mark_eV": -3.4, "upper_mark_eV": -0.2}}, "shares_within_0.3_eV_of_the_valence_band_top_percent": {"Br 4p": 98, "the rest": 1}, "shares_within_0.3_eV_of_the_conduction_band_bottom_percent": {"Br 4p": 55, "Tl 6s": 41, "Tl 6p": 1, "the rest": 3}, "shares_of_the_highest_filled_state_percent": {"Br 4p": 98, "the rest": 2}, "shares_of_the_lowest_empty_state_percent": {"Br 4p": 51, "Tl 6s": 44, "the rest": 6}}, "ground_state": {"method": "r²SCAN+rVV10", "program": "our DFT code", "energy_above_hull_meV_per_atom": 0, "magnetic_order": "none"}, "notes_on_the_results": {"notes": ["Part of Tl 6p lies far down, among the s bands, which pull its lower mark down to −13.9 eV, and can pull its centre too, which comes out at −5.80 eV, so neither is given as a value."]}, "run_times": {"this_property": ["Our DFT code, r²SCAN+rVV10 single point with density of states (8 atoms, 5×5×5 k-mesh, 10×10×10 k-mesh for the density of states): 20 s on 16 vCPUs (Intel Xeon)."]}}